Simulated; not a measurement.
{"formula": "K3YOs2O9", "space_group": "P-3m1", "property": "electric field gradients and quadrupole couplings", "method": {"name": "r²SCAN", "program": "dft", "known_error": "These runs use the DFT code's usual PAW data, as the ground state did."}, "notes": ["The gradients are for atoms at rest. Vzz is the tensor's principal value of largest size. A coupling is the size of eQVzz/h, for the isotope's tabulated quadrupole moment Q (Stone, IAEA, INDC(NDS)-0833, 2021). A site's number counts its element's sites in the structure's order.", "Spin–orbit coupling is left out, which can move the gradients at and beside Os. In our tests it moved some heavy elements' by next to nothing, and Bi's in Bi₂Se₃ by over half.", "We haven't compared a gradient at Os with measurement, so the known error doesn't cover it.", "The gradients are those of the magnetic state, whose order, uneven filling of the orbitals or slight distortion can give a site a gradient or an asymmetry that the structure's symmetry forbids. Where it makes a site's atoms differ, the largest is given. An NQR line leaves out the hyperfine field of that order, which would split it.", "The gradient at Os depends on how its open d shell is filled, which spin–orbit coupling, left out here, can change. In our tests on four salts of Fe with nearly degenerate d orbitals, the splittings were mostly 1.6 to 3 times too large.", "The remaining notes are on the crystal's structure and ground state.", "Without a U, r²SCAN can turn an insulating oxide or halide with moments into a metal.", "r²SCAN can give a metal moments that are too large, or that the real one lacks, and can choose the wrong order."], "caution": "Some of these results are doubtful; see the notes after them.", "values": {"sites": {"K1": {"Vzz_1e21_V_per_m2": -0.67, "asymmetry": 0.0, "isotope": "39K", "quadrupole_coupling_size_MHz": 0.972, "highest_NQR_line_MHz": 0.486}, "K2": {"Vzz_1e21_V_per_m2": 0.38, "asymmetry": 0.0, "isotope": "39K", "quadrupole_coupling_size_MHz": 0.555, "highest_NQR_line_MHz": 0.278}, "Y": {"Vzz_1e21_V_per_m2": -4.01, "asymmetry": 0.0}, "Os": {"Vzz_1e21_V_per_m2": -1.32, "asymmetry": 0.0, "Vzz_axis": "along c", "isotope": "189Os", "quadrupole_coupling_size_MHz": 27.6, "highest_NQR_line_MHz": 13.8}, "O1": {"Vzz_1e21_V_per_m2": 6.28, "asymmetry": 0.04, "isotope": "17O", "quadrupole_coupling_size_MHz": 3.89, "highest_NQR_line_MHz": 1.17}, "O2": {"Vzz_1e21_V_per_m2": 6.02, "asymmetry": 0.0, "isotope": "17O", "quadrupole_coupling_size_MHz": 3.73, "highest_NQR_line_MHz": 1.12}}}, "structure": {"cell": {"a": 5.669, "c": 7.033}, "sites": [["K", "1a", 0, 0, 0], ["K", "2d", "1/3", "2/3", 0.3356], ["Y", "1b", 0, 0, 0.5], ["Os", "2d", "1/3", "2/3", 0.8467], ["O", "3e", 0.5, 0, 0], ["O", "6i", 0.1789, 0.8211, 0.6918]], "relaxed_in": "r²SCAN", "starting_structure": "a calculated one from the Alexandria database"}, "ground_state": {"method": "r²SCAN", "program": "dft", "energy_above_hull_meV_per_atom": 0, "magnetic_order": "antiferromagnetic", "kind_of_order_is_decided_in_this_method": false}, "notes_on_the_results": {"notes": ["At Os, a coarser mesh of k-points changes the gradient by 18%.", "By Löwdin's projections in the DFT code, Os's d orbitals hold 5.69 electrons, and dxy + dx²−y² − (dxz + dyz)/2 − dz² is −0.03, with z along the axis of Vzz. These counts move charge from anions to cations, so they compare only between sites with like neighbours, and to about 0.03 electron. A positive imbalance makes Vzz more positive, but uneven p orbitals, which aren't counted, often outweigh it.", "At K1, K2, Y, O1 and O2, a coarser mesh of k-points may change the gradient by up to a quarter, or by 0.04 × 10²¹ V/m² where it is small.", "The remaining notes are on the crystal's structure and ground state.", "The magnetic order is undecided, since the lowest states are too close to rank with confidence."]}, "run_times": {"this_property": ["r²SCAN single point with electric field gradients (30 atoms, 243 k-points, spin-polarised): 5.3 min on 4 vCPUs (Intel Xeon).", "r²SCAN single point with electric field gradients on a coarser k-mesh as a check (30 atoms, 144 k-points, spin-polarised): 3.3 min on 4 vCPUs (Intel Xeon).", "r²SCAN single point (30 atoms, 243 k-points, spin-polarised): 19 s on 16 vCPUs (AMD EPYC).", "Together these used 39 vCPU-minutes."]}}